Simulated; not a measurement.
{"formula": "BaGeV2O8", "space_group": "C2/m", "property": "band gap", "method": {"name": "HSE06, without phonons or spin–orbit coupling, but for the values that name the coupling", "program": "dft"}, "notes": ["HSE06's band edges were sought on its k-mesh, at points where the ground state's bands lie at or near their edges, and where its own levels pointed to a narrower gap. So a place that symmetry doesn't fix is usually taken from those bands, and is only rough.", "Coordinates of k are in the reciprocal axes of the conventional cell."], "structure": {"cell": {"a": 8.5, "b": 5.482, "c": 7.571, "beta": 94.2}, "sites": [["Ba", "2a", 0, 0, 0], ["Ge", "2c", 0, 0, 0.5], ["V", "4i", 0.3715, 0, 0.7001], ["O", "4i", 0.2184, 0, 0.5456], ["O", "4i", 0.3163, 0, 0.9055], ["O", "8j", 0.0156, 0.2366, 0.3216]], "relaxed_in": "r²SCAN", "starting_structure": "a calculated one, made by putting other elements into a structure from the Materials Project or the Crystallography Open Database and relaxing it with the learned potential PET-OMat"}, "values": {"band_gap_eV": 4.67, "gap_type": "indirect", "valence_top_at": "zone-boundary point k = (0, 0, 0.5)", "conduction_bottom_at": "near k = (0, 0.63, 0)", "least_direct_gap_eV": 5.0, "least_direct_gap_at": "Γ", "band_gap_with_spin_orbit_eV": 4.67}, "ground_state": {"method": "r²SCAN", "program": "dft", "energy_above_hull_meV_per_atom": 0, "band_gap_eV": 3.49, "magnetic_order": "none"}, "notes_on_the_results": {"notes": ["Spin–orbit coupling doesn't change the gap in r²SCAN on this structure, and so is taken not to change HSE06's."], "on_the_method": {"known_error": "In our tests on 35 oxides of early transition metals to which it gave over 4 eV, HSE06's gap was always wider than the measured one, mostly an edge of absorption, by 1.0 eV on average."}}, "run_times": {"this_property": ["HSE06 single point with band energies (12 atoms, 36 k-points, bands at 7 k-points): 20 s on 16 vCPUs (AMD EPYC).", "r²SCAN+SOC single point with band energies (12 atoms, 63 k-points, with a search for the band edges over many further k-points): 16 s on 16 vCPUs (AMD EPYC).", "Together these used 9.6 vCPU-minutes.", "Of these, the runs added for a study of the band edges with spin–orbit coupling (methods run: r²SCAN+SOC) used 4.3 vCPU-minutes.", "A calculation may also rest on runs that weren't added for it."]}}